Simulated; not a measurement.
{"formula": "BaRh2B2", "space_group": "I4/mmm", "property": "barrier to an atom's migration", "of": {"atom": "B", "mechanism": "interstitial", "path": "the easiest that leads in all three directions"}, "method": {"name": "r²SCAN in a supercell, on paths from nudged elastic bands in the learned potential PET-MAD", "program": "The DFT code, with UPET 0.3.1 and ASE 3.30 for the paths", "known_error": ""}, "notes": ["The barrier is the least energy, above the lowest form of one isolated interstitial, at which the hops that were found join into one network in three directions. The energy to make the interstitial, its binding to other defects, and zero-point motion are left out.", "The supercell has 45 atoms and repeats every 10.1 Å, with the crystal's lattice held. The interstitial is neutral, since the crystal is a metal.", "The potential's own figures, the hops' lengths and the size corrections come from structures that the learned potential PET-MAD relaxed and DFT didn't. The potential was trained on r²SCAN.", "Each energy has its own size correction, for the strain between the defect and its periodic copies, which the potential finds in a cell of 270 atoms.", "The search follows a limited number of forms and hops, and can miss a lower path.", "Fixed settings of the search for hops, unless a run says otherwise: BFGS relaxes the defect's forms to 0.015 eV/Å or for 150 steps, whichever comes first. Each hop is first relaxed halfway along, in up to 5 of the roomiest ways past the atoms in between. Only hops that may bear on a barrier, and a few more, get a band, by one of those ways. Another way gets one only if its middle lies below that band's top, so a lower way can be missed. A band starts with 5 to 9 images between its ends, and has springs of 1 eV/Å² and the improved tangent. FIRE moves it to 0.3 eV/Å or for 25 steps, and then, with its top image climbing and looser limits for the others, to 0.04 eV/Å or for 80 steps. A band that passes a resting place is split there. A top image that hasn't settled is then moved on its own, by BFGS. A hop is given up if its ends relax to other places, if over 0.12 eV/Å is left on its top image, or if an atom jumps over 2.2 Å between images. In a larger cell BFGS relaxes each form and saddle to 0.01 eV/Å or for 110 steps, with a saddle kept from moving along its unstable mode, or along its band if none is found. It counts as lost there if its fastest atom's distance to one of its 4 nearest neighbours changes by over 0.3 Å. Any band still running 120 minutes into the search is stopped, and so is any relaxation at 180 minutes.", "Fixed settings of the denser bands in PET-MAD: up to 12 hops that still have no saddle, and may decide the easiest path or the barrier that was asked for, get such bands from two starts, and keep the lower. Those have 7 to 35 images between their ends, whatever number the run has set, and springs of 5 eV/Å². FIRE moves them whole for up to 250 steps, and only then do their top images climb, by BFGS. They are given up 220 minutes into the search, and in this potential the search's other two limits on time are 180 minutes longer than usual.", "Fixed settings of DFT's correction of a hop: it takes up to 10 quasi-Newton steps, which start from the potential's force constants and move no atom over 0.2 Å. They end once the next is predicted to change the energy by under 0.02 eV, or 0.06 after the last that is allowed, and that change is added. A saddle whose first forces reach 0.15 eV/Å (rms) is also tested by a step off it, if any step is left."], "caution": "The crystal's structure or ground state is in some doubt; see the notes after the results.", "structure": {"cell": {"a": 3.909, "c": 11.441}, "sites": [["Ba", "2a", 0, 0, 0], ["Rh", "4d", 0, 0.5, 0.25], ["B", "4e", 0, 0, 0.3172]], "relaxed_in": "r²SCAN", "starting_structure": "a measured one from the Crystallography Open Database"}, "values": {"barrier_in_all_three_directions_eV": 2.52, "hops_calculated_in_DFT": [{"between": "two like interstitial sites", "atoms_move_by_Å": [4.56, 2.09], "saddle_above_the_lowest_form_eV": 2.52}], "neighbours_of_the_atom_that_moves_farthest": {"at_the_limiting_saddle": "2 B at 1.79 to 2.04 Å and 2 Rh at 1.99 Å", "nearest_other_atom_there": "Ba at 2.62 Å"}, "size_correction_in_the_barrier_eV": -0.02, "by_the_learned_potential_alone": {"barrier_in_all_three_directions_eV": 2.75, "energies_along_the_limiting_hop_without_size_correction_eV": [0.0, 0.82, 1.51, 1.59, 2.31, 2.77, 2.24, 2.2, 2.2, 1.11, 0.0], "limiting_hop_bows_by_Å": 0.9}}, "ground_state": {"method": "r²SCAN", "program": "dft", "energy_above_hull_meV_per_atom": 0, "magnetic_order": "none"}, "notes_on_the_results": {"notes": ["As the potential relaxes it, without DFT, the interstitial is at (0.50, 0.50, 0.00), with 2 B at 1.65 Å.", "On the potential's interstitial and saddle, r²SCAN found forces of 0.13 eV/Å (rms). Relaxing them in r²SCAN moved atoms by up to 0.17 Å. That took 1 step for the interstitial and 4 steps for the saddle.", "Of 6 candidate hops, the potential has a finished band for 3. The search dropped 1 of the 6 beforehand, for lying over about 5 eV halfway or for sliding to another resting place. With no correction for the cell's size, it has the limiting hop's top at 2.77 eV. The lowest hops that this calculation left to the potential are one of 3.91 Å along a, with its top at 2.42 eV; one of 5.53 Å along ⟨110⟩, at 2.79 eV by a path that bows 2.3 Å. Those with no finished band include one in which 2 atoms move, by 4.43 and 4.43 Å, whose roughly relaxed middle lies at 4.59 eV.", "The easiest path, which crosses the crystal in the ab plane, takes 1.95 eV, by a calculation that rests partly on structures which only the potential relaxed.", "In the supercell the potential has 2.42 eV for the saddle that limits its own easiest path, and on the same structures, with no atom moved, a second potential, PET-OMat, has 2.15 eV.", "The remaining notes are on the crystal's structure and ground state.", "Learned potentials relaxed some other structures of this formula and put them higher, and DFT didn't calculate them, so one may still be lower."]}, "run_times": {"this_property": ["The learned potential PET-MAD, relaxations and nudged elastic bands for an interstitial's hops, then single points of the smaller cell in PET-OMat (46 atoms, at least 3 paths, minima and saddles relaxed again with 271 atoms): 59 min on 16 vCPUs (AMD EPYC).", "The learned potential PET-MAD, finite-difference Hessian to precondition DFT's steps, 2 runs (46 atoms): 30 to 31 s each on 4 vCPUs (AMD EPYC).", "r²SCAN single point, 7 runs (46 atoms, 4×4×4 k-mesh): 22 s to 2.1 min each on 16 vCPUs, summing to 6.9 min.", "Together these used 18 vCPU-hours."]}}